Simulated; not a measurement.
{"formula": "K2MnCl5", "space_group": "I4mm", "property": "refractive index and optical absorption", "method": {"name": "r²SCAN+U+rVV10 by independent particles, moved to HSE06's gap, without excitons, local fields, phonons or spin–orbit coupling", "program": "dft", "known_error": "We have no test on magnets, and in our tests on 54 other crystals with direct gaps over 1.2 eV, it missed the refractive index measured below the gap by 3% on average."}, "notes": ["The onsets share the error of HSE06's gap. In our tests on 44 magnetic insulators of 3d metals, HSE06 missed the measured gap, mostly an edge of absorption, by 0.7 eV on average, and was usually too wide.", "The remaining notes are on the crystal's structure and ground state.", "In our tests on five chlorides and bromides, the gap in r²SCAN with a U was up to 1.5 eV too narrow.", "r²SCAN+U+rVV10 can choose the wrong magnetic order, or give one to a crystal that really has none."], "caution": "Some of these results are doubtful; see the notes after them.", "values": {"refractive_index_at_long_wavelengths": 1.85, "electronic_permittivity": 3.42, "refractive_index_at_589_nm": 2.42, "refractive_index_at_589_nm_by_polarisation": {"across c": 2.61, "along c": 2.0}, "birefringence_at_long_wavelengths": 0.224, "birefringence_at_589_nm": 0.609, "abbe_number": null, "onset_of_direct_absorption_at_1_per_μm_eV": 2.15, "onset_above_band_gap_eV": 0.31, "onset_of_direct_absorption_at_10_per_μm_eV": 2.18, "direct_absorption_at_589_nm_per_μm": 0, "efficiency_of_an_ideal_solar_cell_0.5_μm_thick_by_direct_absorption_percent": 16.3}, "structure": {"cell": {"a": 7.075, "c": 8.922}, "sites": [["K", "4b", 0, 0.5, 0], ["Mn", "2a", 0, 0, 0.2202], ["Cl", "2a", 0, 0, 0.9597], ["Cl", "8c", 0.2273, 0.2273, 0.2575]], "relaxed_in": "r²SCAN+U+rVV10 (U = 1.7 eV on Mn)", "starting_structure": "a calculated one from the Alexandria database"}, "ground_state": {"method": "r²SCAN+U+rVV10", "program": "dft", "energy_above_hull_meV_per_atom": 47, "magnetic_order": "ferromagnetic"}, "notes_on_the_results": {"notes": ["Every transition is moved up by 1.07 eV, which makes the least direct gap 2.15 eV, as in HSE06. The band gap in HSE06 is 1.84 eV, and without phonons nothing is absorbed between the two.", "The transition across r²SCAN+U+rVV10's least direct gap, at Γ, is forbidden or nearly so: its Kane energy 2|p|²/m is under 0.01 eV. No transition at that point up to 3.0 eV higher has a mean Kane energy of 1 eV. But absorption is strong just above that gap, so the transition across the least direct gap doesn't describe the edge.", "Up to 9 eV, the mean ε₂, smoothed by 0.1 eV, has 5 peaks, of which the lowest in energy and the most prominent are 3.0 at 2.3 eV, 1.3 at 3.6 eV, 2.0 at 5.3 eV and 2.0 at 6.5 eV.", "The mean index doesn't rise from 656 nm to 486, where it is 2.10 and 1.89, so it has no Abbe number.", "Sunlight (AM1.5G) offers 18.6 mA/cm² above the band gap of 1.84 eV, of which a film 500 nm thick on a mirror, with no reflection at its front, absorbs 11.6 by direct transitions. With only the radiative loss of a perfect absorber with that gap, a film's efficiency would be 16.3%. With so indirect a gap a real film also absorbs with a phonon's help, as silicon does, and could be far more efficient. That is as uncertain as the absorption near the edge.", "The shift exceeds the gap that it corrects, so the strength of the absorption near the edge is uncertain. Where that absorption is strong, the index is uncertain too, even at long wavelengths. In a magnet one shift for all transitions is crude, and those within an ion's own shell, which colour many such crystals, are missing."]}, "run_times": {"this_property": ["HSE06 single point with band energies (8 atoms, 3×3×3 k-mesh, bands at 4 k-points, spin-polarised): 21 s on 16 vCPUs (Intel Xeon).", "r²SCAN+U+rVV10 single point with independent-particle optics (8 atoms, 256 k-points, 82 bands, k·p interpolation between the k-points, spin-polarised): 2.3 min on 4 vCPUs (Intel Xeon).", "r²SCAN+U+rVV10 single point with independent-particle optics (8 atoms, 256 k-points, 1 k-point for the optics, 18 empty bands, spin-polarised): 2.3 min on 4 vCPUs (Intel Xeon).", "Together these used 24 vCPU-minutes."]}}